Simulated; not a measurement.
{"formula": "Na6NiBr6Cl2", "space_group": "Fm-3m", "property": "relaxed structure and formation energy", "method": {"name": "r²SCAN+U+rVV10 (U = 2.4 eV on Ni)", "program": "dft", "known_error": "On oxides and halides with a U in our tests, it missed measured formation enthalpies by 0.03 eV per atom and volumes by 2% on average. Its competing phases and elements may have used any of our builds. Put on one zero, their energies agreed within 0.13 meV per atom in nine of ten, but about one magnetic run in fifty ended in another state."}, "notes": ["A learned potential took the relaxation's first steps, and DFT finished it. No distortion of lower symmetry was looked for, except any that an order of spins or orbitals brings, so the crystal may be unstable against one.", "The hull is built from a list of measured and predicted phases of these elements, in the same method. Most of those were relaxed by a learned potential and then loosely by DFT, which in a few left the potential's cell as it was.", "The energies of the metals with a U, and of O₂, F₂ and Cl₂, each have a shift that is fitted to measured formation enthalpies.", "The formation energy is relative to bcc Na, Ni's fitted energy, solid Br₂ and Cl₂'s fitted energy.", "Our list of phases has no other structure of this formula, so none was compared.", "Its gap is called direct or indirect in the zone of the magnetic cell, which is twice as large as the crystal's primitive cell and folds its bands.", "In our tests on five chlorides and bromides, the gap in r²SCAN with a U was up to 1.5 eV too narrow.", "r²SCAN+U+rVV10 can choose the wrong magnetic order, or give one to a crystal that really has none."], "values": {"formation_energy_eV_per_atom": -1.627, "energy_above_hull_meV_per_atom": 24, "band_gap_eV": 2.91, "gap_is_direct": false, "least_direct_gap_eV": 2.97, "density_g_per_cm3": 3.28, "volume_Å3_per_atom": 25.19, "magnetic_order": "antiferromagnetic", "kind_of_order_is_decided_in_this_method": true, "net_moment_μB_per_formula_unit": 0.0, "dimensions_of_bonding": 3, "is_polar": false, "nearest_neighbours_Å": {"Ni–Br": 2.61, "Na–Cl": 2.87}, "neighbours": {"Na": "2 Cl at 2.87 Å and 4 Br at 2.88 Å [NaCl₂Br₄ octahedron, angles 80 to 100°]", "Ni": "6 Br at 2.61 Å [NiBr₆ octahedron]", "Br": "1 Ni at 2.61 Å and 4 Na at 2.88 Å", "Cl": "6 Na at 2.87 Å"}, "lowest_mixture_of_other_formulas": [{"formula": "NaBr", "space_group": "Fm-3m", "share_of_atoms": 0.533, "formation_energy_eV_per_atom": -1.8, "structure_is_from": "the Materials Project"}, {"formula": "NaCl", "space_group": "Fm-3m", "share_of_atoms": 0.267, "formation_energy_eV_per_atom": -2.091, "structure_is_from": "the Materials Project"}, {"formula": "NiBr2", "space_group": "R-3m", "share_of_atoms": 0.2, "formation_energy_eV_per_atom": -0.666, "structure_is_from": "the Materials Project"}], "energy_above_that_mixture_meV_per_atom": 24}, "structure": {"cell": {"a": 11.476}, "sites": [["Na", "24d", 0, 0.25, 0.25], ["Ni", "4a", 0, 0, 0], ["Br", "24e", 0.2271, 0, 0], ["Cl", "8c", 0.25, 0.25, 0.25]], "relaxed_in": "r²SCAN+U+rVV10 (U = 2.4 eV on Ni)", "before_relaxation": {"source": "a calculated one, made by putting other elements into a structure from the Materials Project or the Crystallography Open Database and relaxing it with the learned potential PET-OMat", "space_group": "Fm-3m", "cell": {"a": 11.746}, "sites": [["Na", "24d", 0, 0.25, 0.25], ["Ni", "4a", 0, 0, 0], ["Br", "24e", 0.222, 0, 0], ["Cl", "8c", 0.25, 0.25, 0.25]]}}, "notes_on_the_results": {"notes": ["Through its 4 Br and 2 Cl, Na shares edges with 8 Na and 2 Ni, and corners with 6 Na (Na–Br/Cl–Na 170 to 180°). Through its 6 Br, Ni shares edges with 12 Na.", "The spins lie 8.1 Å or more apart and hardly couple, so they would be paramagnetic at all but the lowest temperatures.", "Occupations of the d shells' natural orbitals, out of 1 for each spin, with U = 2.4 eV on Ni: Ni, majority 1.00 × 5 and minority 1.00 × 3, 0.18 × 2."]}, "run_times": {"relaxation_and_ground_state": ["The learned potential PET-OMat, first guess at the structure, which DFT may not use (15 atoms): 10 s on 4 vCPUs (Intel Xeon).", "r²SCAN+U+rVV10 single point, 6 runs (15 atoms): from 7 s (3×3×3 k-mesh, light settings) to 17 s (128 k-points, spin-polarised) on 4 vCPUs (Intel Xeon), summing to 77 s.", "r²SCAN+U+rVV10 single point, 3 runs (30 atoms, spin-polarised): from 8 s (16 k-points, light settings) to 29 s (64 k-points) on 16 vCPUs (Intel Xeon), summing to 49 s.", "r²SCAN+U+rVV10 relaxation (15 atoms, 3×3×3 k-mesh, spin-polarised, 4 steps): 7 s on 16 vCPUs (Intel Xeon).", "r²SCAN+U+rVV10 single point with band energies, 2 runs (30 atoms, 64 k-points, spin-polarised): 12 s (bands at 13 k-points) and 26 s (bands at 26 k-points) on 16 vCPUs (AMD EPYC).", "Together these used 31 vCPU-minutes."]}}